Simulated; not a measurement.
{"conductor": "TiN (rock salt)", "boundary": "Σ67 (337)[1-10] symmetric tilt boundary", "disorientation_deg": 60.5, "series": ["The resistance of grain boundaries in TiN (rock salt): symmetric tilt about [1-10]", "The resistance of the Σ67 (337)[1-10] symmetric tilt boundary in cubic conductors"], "method": "Landauer transmission at zero bias between two semi-infinite perfect crystals, from plane-wave PAW DFT in our DFT code, in r²SCAN, PBEsol and LAK (the meta-GGA of Lebeda, Aschebrock and Kümmel), all on one structure. The junction's potential comes from a slab of 186 atoms, with about 15 Å or more of each crystal, k-points that span 57 Å or more, Fermi–Dirac occupations at 300 K and no search for lower electronic states. Each crystal's potential comes from a bulk run of its own. The plane waves fade out smoothly around 510 eV in r²SCAN, 480 eV in PBEsol and 570 eV in LAK. The conductance per area, G, is averaged over the electrons' energies at 300 K, with the atoms at rest, and is summed over 381 inequivalent k-points in r²SCAN, on a fixed mesh of 38×38. With G₁ and G₂ the perfect crystals' ballistic conductances, the specific resistance is 1/G − (1/G₁ + 1/G₂)/2, a formula that takes the arriving electrons' directions to be randomised. 1 fΩ m² is 10⁻¹⁵ Ω m². In r²SCAN, PBEsol and LAK we left out the program's second self-consistent run, at 300 K and on refined k-points.", "structure_found_by": "The clean boundary is flat, ordered and at 0 K. 1,821 trials on interatomic potentials, ranked by the learned potential PET-MAD, proposed its forms, at the crystal's own composition. r²SCAN relaxed the best in a periodic bicrystal, whose boundaries are about 12 Å apart, and this is the lowest that ended soundly, or the simplest that ties with it. It was then set between two perfect crystals at r²SCAN's lattice, which were held at the offset of that bicrystal's grains, and r²SCAN relaxed the 19 Å between them again, in a slab with about 7 Å or more of each.", "tests": "On 15 ordered grain boundaries in 11 conductors, 25 Å of each crystal in the slab changed the resistance by at most 0.5%. Relaxing a region about 10 Å thicker around each of those boundaries changed its resistance by at most 2%. As a second code, SIESTA with TBtrans repeated 200 of our smaller ordered boundaries in PBEsol, on the same structures and by the same formula. Of those, 95 had a guest, and 183 were drawn at random. It gave no result on 2 more. Our DFT code's whole resistance differed from SIESTA's by a median 1.3%, and by at most 20%.", "lab_check": "We found no usable measurement of the resistance of a boundary or fault in such a compound. On elemental metals' clean boundaries this method missed its lab check, as in earlier studies, since real polycrystals resisted up to several times as much.", "results": {"r²SCAN": {"specific_resistance_fOhm_m2": 1.68, "conductance_per_fOhm_m2": 0.4051, "perfect_crystal's_ballistic_conductance_per_fOhm_m2": 1.27, "percent_of_channels_reflected": 68.0, "change_in_the_resistance_on_every_other_k_point_percent": -0.2}, "PBEsol": {"specific_resistance_fOhm_m2": 1.63, "conductance_per_fOhm_m2": 0.4129, "perfect_crystal's_ballistic_conductance_per_fOhm_m2": 1.27, "percent_of_channels_reflected": 67.4, "change_in_the_resistance_on_every_other_k_point_percent": -0.3}, "LAK": {"specific_resistance_fOhm_m2": 1.7, "conductance_per_fOhm_m2": 0.4023, "perfect_crystal's_ballistic_conductance_per_fOhm_m2": 1.27, "percent_of_channels_reflected": 68.3, "change_in_the_resistance_on_every_other_k_point_percent": -0.1}}, "range_across_methods_as_percent_of_their_mean": 3.9, "resistivity_that_one_such_boundary_across_a_line_every_10_nm_would_add_uOhm_cm": {"r²SCAN": 16.8, "PBEsol": 16.3, "LAK": 17.0}, "copper_calculated_likewise": {"boundary": "Σ5 (210)[001] symmetric tilt boundary", "specific_resistance_fOhm_m2": {"r²SCAN": 0.142, "PBEsol": 0.14, "LAK": 0.146}, "this_boundary's_over_that": {"r²SCAN": 12, "PBEsol": 12, "LAK": 12}}, "the_boundary": {"about": "In r²SCAN, for the clean boundary in the periodic bicrystal. A bond joins unlike atoms within 2.64 Å. An atom is disturbed if its neighbours lie, as a root mean square, over a tenth of the shortest bond from their places in either grain.", "lattice_constants_A": [4.232, 4.232, 4.232], "energy_J_m2": 2.689, "excess_volume_A3_per_A2": 0.57, "repeat's_area_A2": 36.7, "the_boundary's_plane_is": "no mirror or glide plane", "disturbed_atoms_per_nm2": 57.3, "net_bonds_missing_per_nm2": 19.1, "shortest_distances_A": {"bicrystal": {"N–N": 2.43, "N–Ti": 1.9, "Ti–Ti": 2.79}, "bulk": {"N–N": 2.99, "N–Ti": 2.12, "Ti–Ti": 2.99}}}, "its_electrons": {"method": "r²SCAN", "percent_reflected_at_0.15_eV_below_the_Fermi_level_at_it_and_0.15_eV_above": [70, 68, 67], "least_and_most_Bader_charge_e": {"between_the_crystals": {"N": [-1.91, -1.59], "Ti": [1.46, 2.0]}, "in_the_lower_crystal": {"Ti": 1.83, "N": -1.83}}}, "structure": {"repeat_in_the_plane_A": [[2.9926, 0.0, 0.0], [1.4963, 12.2478, 0.0]], "lower_crystal": {"fills_the_heights_below_A": 3.045, "vectors_A": [[-2.9926, 0.0, 0.0], [1.4963, -12.2478, 0.0], [-1.4963, 4.9357, 0.517]], "atoms_A": [["Ti", 2.244, 4.526, 2.916], ["N", 2.244, 5.988, 6.277]]}, "atoms_between_A": [["N", 2.244, 0.879, 3.166], ["Ti", 3.741, 9.467, 3.424], ["N", 0.748, 5.803, 3.681], ["Ti", 0.748, 2.151, 3.963], ["N", 2.244, 10.745, 4.201], ["Ti", 2.244, 7.076, 4.463], ["N", 2.244, 3.424, 4.734], ["Ti", 3.741, 12.032, 4.966], ["N", 3.741, 8.366, 5.222], ["Ti", 0.748, 4.706, 5.491], ["N", 0.748, 1.051, 5.78], ["Ti", 2.244, 9.647, 5.999], ["N", 2.244, 5.986, 6.265], ["Ti", 2.244, 2.349, 6.558], ["N", 3.741, 10.921, 6.78], ["Ti", 3.741, 7.277, 7.029], ["N", 0.748, 3.607, 7.334], ["Ti", 2.244, 12.186, 7.588], ["N", 2.244, 8.533, 7.793], ["Ti", 2.244, 4.899, 8.071], ["N", 2.244, 1.243, 8.351], ["Ti", 3.741, 9.776, 8.566], ["N", 3.741, 6.158, 8.851], ["Ti", 0.748, 2.494, 9.254], ["N", 2.244, 11.059, 9.345], ["Ti", 2.244, 7.429, 9.645], ["N", 2.244, 3.822, 9.878], ["Ti", 2.244, 0.107, 10.108], ["N", 3.741, 8.688, 10.465], ["Ti", 0.748, 4.966, 10.826], ["N", 0.748, 1.321, 10.846], ["Ti", 2.244, 10.008, 11.095], ["N", 2.244, 6.343, 11.267], ["N", 3.741, 11.188, 12.083], ["Ti", 3.741, 7.457, 12.368], ["Ti", 0.748, 0.356, 12.483], ["N", 0.748, 4.119, 12.615], ["Ti", 2.244, 3.053, 13.35], ["N", 2.244, 6.643, 13.673], ["Ti", 2.244, 10.175, 13.864], ["N", 0.748, 1.64, 14.064], ["Ti", 0.748, 5.376, 14.316], ["N", 3.741, 9.014, 14.543], ["Ti", 2.244, 0.443, 14.996], ["N", 2.244, 4.06, 15.088], ["Ti", 2.244, 7.77, 15.332], ["N", 2.244, 11.365, 15.616], ["Ti", 0.748, 2.774, 15.858], ["N", 3.741, 6.452, 16.134], ["Ti", 3.741, 10.132, 16.405], ["N", 2.244, 1.519, 16.698], ["Ti", 2.244, 5.158, 16.912], ["N", 2.244, 8.83, 17.188], ["Ti", 0.748, 0.202, 17.448], ["N", 0.748, 3.887, 17.695], ["Ti", 3.741, 7.534, 17.956], ["N", 3.741, 11.191, 18.241], ["Ti", 2.244, 2.616, 18.486], ["N", 2.244, 6.257, 18.721], ["Ti", 2.244, 9.905, 18.996], ["N", 0.748, 1.321, 19.252], ["Ti", 0.748, 4.993, 19.513], ["N", 3.741, 8.635, 19.77], ["Ti", 2.244, 0.054, 20.047], ["N", 2.244, 3.703, 20.285], ["Ti", 2.244, 7.355, 20.534], ["N", 2.244, 11.012, 20.803], ["Ti", 0.748, 2.425, 21.065], ["N", 0.748, 6.082, 21.325], ["Ti", 3.741, 9.735, 21.586]], "upper_crystal": {"fills_the_heights_above_A": 21.709, "vectors_A": [[2.9926, 0.0, 0.0], [-1.4963, 12.2478, 0.0], [1.4963, -4.9357, 0.517]], "atoms_A": [["Ti", 2.244, 7.722, 15.375], ["N", 2.244, 6.26, 18.736]]}}, "run_times": ["r²SCAN relaxation between two leads, in our DFT code (124 atoms): 25 s on one H100.", "r²SCAN transmission in our DFT code (186 atoms): 117 s on one H100.", "PBEsol transmission in our DFT code (186 atoms): 111 s on one H100.", "LAK transmission in our DFT code (186 atoms): 137 s on one H100."]}